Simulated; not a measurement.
{"property": "capture of carriers at a defect's level", "host": "diamond", "formula": "C", "space_group": "Fd-3m", "defect": "N on a site of C next to S on a site of C", "symbol": "N_C–S_C", "level": "(0/-1)", "method": "Every value is calculated by DFT, and not measured, in our plane-wave PAW DFT code. Each is under its method's name: the screened hybrid HSE06; DD-r²SCAN, which is r²SCAN with a share of 1/ε∞ = 0.173 of unscreened exact exchange; the middle-range hybrid HISS; or plain r²SCAN, whose gap is too narrow. The cell has 216 sites, on r²SCAN's lattice, with a shifted 2×2×2 k-mesh and smooth cutoffs centred on 480 eV (HSE06 and HISS) and 510 eV (DD-r²SCAN and r²SCAN). Each charge's start came from a search of many sites, shapes and spins in r²SCAN and HSE06, on an earlier build. HSE06 relaxed those starts. To find two states that a downhill path joins, one charge's structure is then given the other charge and relaxed. Each method relaxed both states at those spins, and followed each along the line through the minima, with closed shells kept unpolarised. Lower electronic states were searched for at both minima's structures, and not at the other points. The points take a looser SCF tolerance than the default, which moved a test's energy by under 0.2 meV. Where the carrier leaves its orbital on the defect, the difference of the two curves is extended as a straight line. Levels have Kumagai and Oba's correction (Phys. Rev. B 89, 195205), and count from that method's own band edges. Cross-sections follow Alkauskas, Yan and Van de Walle (Phys. Rev. B 90, 075202), on each method's anharmonic curves. All take HSE06's electron–phonon coupling with the bands within 26 meV of the edge, uncorrected for the cell's charge, and a point charge's Sommerfeld factor at HSE06's harmonic mean mass. That analysis is by our own code. There is no spin–orbit coupling, dispersion term, vibrational entropy or narrowing of the gap by vibrations.", "lab_check": {"result": "This kind missed most of the marks that were set before it was compared with measurements. Only its levels passed. The figures are HSE06's, mostly for Si, Ge and GaN, and no gate oxide or silicon nitride was checked.", "levels": "Passed in HSE06 and DD-r²SCAN, and missed in the other two. 55 of 57 were found, and missed by 0.13 eV on average (10% of the gap), and by up to 0.67. DD-r²SCAN's missed by 0.13, HISS's by 0.18 and r²SCAN's by 0.28. Differences within a host missed by 0.14 eV, which is 90% of their mean size, though those over 0.2 eV had the right sign in 93% of pairs. The only three in oxides (Ga₂O₃ and ZnO) were all about 0.4 eV too shallow (34 to 71% of their depth). HSE06's gaps of GaN and AlN are 8% too narrow, and the other hybrids' 5 to 16% too wide. Oxides' gaps may be further off.", "relaxation_energies": "Missed. 20 were too large by 0.17 eV on average (53% of the measured mean), as an offset and not a factor, and the other hybrids' were larger still. In GaN about 0.07 eV of that comes from how the measured ones are defined. Changes within a host were good to 28%, and those over 0.1 eV had the right sign in 96% of pairs. Ten phonon energies were 37% too low, largely as they leave out the ions beyond the cell.", "light": "Missed. All 16 energies were too low, by 0.45 eV on average (17%; DD-r²SCAN's missed by 12% and HISS's by 11%) and by up to 1.3 in ZnO, though changes over 0.2 eV within a host all had the right sign. Ten widths in GaN were within 11% on average, but their order was unreliable.", "cross_sections": "Missed badly. 30 of 44 got a value. The 16 that release under three times their relaxation energy were off by a median factor of 10, and by up to 10⁵. The other 14 were off by a median factor of about 6,000, and by up to 10¹⁰ or more, nearly all too low, as were all 7 at attractive centres.", "barriers": "Missed. The cross-sections' own had a value for only 11, which missed by 0.02 eV on average, or as much as their size. Of the 16 classical barriers on the curves, 8 were under 0.1 eV, and the rest were 0.12 to 2.3 eV. So a high barrier or a small cross-section here doesn't show that the real capture is slow."}, "known_error": "A random sample, of 69 levels of 25 defects, was repeated in HSE06 in a cell about twice as large, at one k-point. In gaps over 2 eV the levels moved by 0.3% of the gap on average, the relaxation energies by 1.5% of their mean and the barriers by 5% of theirs. In narrower gaps those were 1.3%, 7% and 27%, the last mostly in a few cases. Cross-sections typically moved under twofold, but at worst by over 10⁵ (in Ge). By the later, fuller set of those repeats, about one in nine distances between the minima, and one in seven Huang–Rhys factors, moved by 10% or more. Searching 26 crossings in all coordinates changed their barriers by about 20% of their mean, and lowered 5 by over 0.1 eV. In a small cell, VASP's HSE06 repeated 172 sums of the two relaxation energies to 0.3% of their mean in the wider gaps, and to 0.5% in the narrower. In one more it ended in another electronic state, and was 55% higher. A barrier that rests on an extended curve is rough. Searching 61 defects again, with three times the random moves, found a lower state at 7 of their 183 stable charges (4%).", "definitions": "Q is the mass-weighted distance along the straight line from the higher charge's minimum (x = 0) to the lower's (x = 1). A charge's relaxation energy is its energy at the other's structure above its own minimum. Its phonon energy is from the cell's curvature along Q about that minimum, and its Huang–Rhys factor counts the phonons in its relaxation. A barrier on the curves is the least classical energy at which the two states meet, with the carrier at its band's edge. Tunnelling or a crossing off the line can make a real activation energy far lower, and a repulsive centre's field adds to it. Marcus's is (released − λ)²/4λ, for the mean relaxation energy λ, where the two are within twofold. A capture is inverted if it releases more than the final charge's relaxation energy. Light's energies are vertical ones, between the level and that band's edge. They're given where they lie in the gap and both charges keep the carrier on the defect, and don't show that it glows. A width is at half height, for a Gaussian. It takes one vibration along the line for all those in the cell, and so is narrower than they would give wherever soft and stiff ones both take part. A cross-section is for direct capture by many phonons alone, into one final structure, and is the coefficient over √(3kT/m), with the density-of-states mass. It leaves out capture through excited or hydrogen-like states, other vibrations, Auger capture and light, so a real one can be far larger. The carrier is taken to be in its band, though many oxides trap holes by themselves. A host's atom between the sites, with an empty site beside it, has sometimes just swung aside by about 1 Å, with its bonds whole. A small v is a vacancy.", "notes_with_values_in_HSE06_unless_they_name_another_method": ["Some of these results are doubtful; see the notes after them."], "band_gap_eV": {"HSE06": 5.3, "DD-r²SCAN": 5.59, "HISS": 6.02, "r²SCAN": 4.36}, "level_above_valence_band_eV": {"HSE06": 2.92, "DD-r²SCAN": 3.05, "HISS": 3.26, "r²SCAN": 2.42}, "distance_between_the_minima_u½Å": {"HSE06": 0.89, "DD-r²SCAN": 0.83, "HISS": 0.82, "r²SCAN": 0.83}, "longest_move_of_an_atom_Å": {"HSE06": 0.11, "DD-r²SCAN": 0.1, "HISS": 0.1, "r²SCAN": 0.11}, "states": [{"charge": 0, "net_spin_μB": 1, "structure_in_HSE06": "One N lies 0.85 Å from a 4-fold site of C, with 2 C at 1.28 to 1.36 Å. One S lies 0.39 Å from a 4-fold site of C, with 6 C at 1.80 to 2.30 Å and 1 N at 2.29 Å. A 4-fold site of C is empty, 1.28 Å from the N and 1.16 Å from the S. Those two atoms are 2.29 Å apart. Of the host's other atoms, these have drawn apart: C–C from 1.54 to 2.25 Å.", "relaxation_energy_eV": {"HSE06": 0.17, "DD-r²SCAN": 0.15, "HISS": 0.13, "r²SCAN": 0.16}, "phonon_energy_meV": {"HSE06": 44, "DD-r²SCAN": 45, "HISS": 41, "r²SCAN": 46}, "Huang_Rhys_factor": {"HSE06": 3.8, "DD-r²SCAN": 3.4, "HISS": 3.2, "r²SCAN": 3.5}}, {"charge": -1, "net_spin_μB": 0, "structure_in_HSE06": "One N lies 0.81 Å from a 4-fold site of C, with 2 C at 1.25 to 1.32 Å. One S lies 0.50 Å from a 4-fold site of C, with 6 C at 1.84 to 2.16 Å and 1 N at 2.27 Å. A 4-fold site of C is empty, 1.37 Å from the N and 1.05 Å from the S. Those two atoms are 2.27 Å apart. Of the host's other atoms, these have drawn apart: C–C from 1.54 to 2.27 Å.", "relaxation_energy_eV": {"HSE06": 0.28, "DD-r²SCAN": 0.26, "HISS": 0.26, "r²SCAN": 0.25}, "phonon_energy_meV": {"HSE06": 55, "DD-r²SCAN": 57, "HISS": 58, "r²SCAN": 55}, "Huang_Rhys_factor": {"HSE06": 5.1, "DD-r²SCAN": 4.5, "HISS": 4.5, "r²SCAN": 4.5}}], "electron_capture": {"reaction": "N_C–S_C(0) + e⁻ → N_C–S_C(-1)", "centre": "neutral", "energy_released_eV": {"HSE06": 2.38, "DD-r²SCAN": 2.53, "HISS": 2.76, "r²SCAN": 1.94}, "barrier_rests_on_an_extended_curve_in": "r²SCAN", "barrier_on_the_curves_eV": {"HSE06": "over 2.5", "DD-r²SCAN": "over 2.5", "HISS": "over 2.5"}, "Marcus's_barrier_eV": {"HSE06": "over 2.5", "DD-r²SCAN": "over 2.5", "HISS": "over 2.5", "r²SCAN": "over 2.5"}, "emitted_light_eV": {"HSE06": 2.09, "DD-r²SCAN": 2.27, "HISS": 2.5, "r²SCAN": 1.69}, "its_width_at_0_K_eV": {"HSE06": 0.32, "DD-r²SCAN": 0.31, "HISS": 0.33, "r²SCAN": 0.3}, "absorbed_light_that_frees_the_carrier_eV": {"HSE06": 2.55, "DD-r²SCAN": 2.68, "HISS": 2.89, "r²SCAN": 2.11}, "doubts_on_the_cross_section": "In HSE06 the capture releases over three times its relaxation energy, where one vibration gives far too little, and other routes usually take over.", "direct_multiphonon_cross_section_at_300_K_cm²": {"HSE06": "under 1e-24", "DD-r²SCAN": "under 1e-24", "HISS": "under 1e-24", "r²SCAN": "under 1e-24"}, "in_HSE06": {"coupling_eV_per_u½Å": 0.01, "coupling_taken_at": "N_C–S_C(-1)", "Sommerfeld_factor_at_300_K": 1.0}}, "hole_capture": {"reaction": "N_C–S_C(-1) + h⁺ → N_C–S_C(0)", "centre": "attractive", "energy_released_eV": {"HSE06": 2.92, "DD-r²SCAN": 3.05, "HISS": 3.26, "r²SCAN": 2.42}, "barrier_on_the_curves_eV": {"HSE06": "not found, as the level stops moving", "DD-r²SCAN": "not found, as the level stops moving", "HISS": "not found, as the level stops moving", "r²SCAN": "not found, as the level stops moving"}, "Marcus's_barrier_eV": {"HSE06": "over 2.5", "DD-r²SCAN": "over 2.5", "HISS": "over 2.5", "r²SCAN": "over 2.5"}, "emitted_light_eV": {"HSE06": 2.75, "DD-r²SCAN": 2.9, "HISS": 3.13, "r²SCAN": 2.25}, "its_width_at_0_K_eV": {"HSE06": 0.17, "DD-r²SCAN": 0.16, "HISS": 0.15, "r²SCAN": 0.18}, "absorbed_light_that_frees_the_carrier_eV": {"HSE06": 3.21, "DD-r²SCAN": 3.31, "HISS": 3.52, "r²SCAN": 2.67}, "no_cross_section": "The curves give none."}, "agreement_between_methods": {"the_level_lies": {"in the gap's upper half": "HSE06, DD-r²SCAN, HISS and r²SCAN"}, "the_electron's_capture_is": {"inverted": "HSE06, DD-r²SCAN, HISS and r²SCAN"}, "the_hole's_capture_is": {"inverted": "HSE06, DD-r²SCAN, HISS and r²SCAN"}, "range_of_λ_among_the_hybrids_as_percent_of_its_mean": 15}, "atoms_in_HSE06": {"orbital_that_takes_the_carrier": "By Löwdin's projections at x = 0.5 and one k-point, which can make like atoms differ, it has 46% on N1 (mostly p), 7% on C4 (mostly p) and 7% on C3 (mostly p), and 2% on the half of the atoms that is furthest from the defect.", "bonds_and_near_distances_that_change_most_Å_from_0_to_-1": ["C4–S1 2.299 → 2.159", "C3–S1 2.299 → 2.159", "C5–S1 1.796 → 1.852", "C6–S1 1.796 → 1.852", "C2–N1 1.356 → 1.320", "C3–C8 1.550 → 1.580"], "columns": "atom | place at x = 0, in Å from the defect's middle | move to x = 1, in Å | moments at x = 0 and 1, in μB", "nearest_atoms": ["N1 | -0.82 0.21 -0.82 | -0.07 -0.05 -0.07 | 0.37 0.00", "S1 | 0.73 -0.46 0.73 | -0.05 0.08 -0.05 | 0.05 0.00", "C1 | -0.56 -1.01 -0.56 | -0.02 0.00 -0.02 | 0.01 0.00", "C2 | -1.76 0.47 -1.76 | -0.03 0.00 -0.03 | 0.03 0.00", "C3 | 1.03 1.16 -0.87 | 0.01 -0.03 0.05 | 0.11 0.00", "C4 | -0.87 1.16 1.03 | 0.05 -0.03 0.01 | 0.11 0.00", "C5 | 1.93 -1.59 0.01 | -0.01 0.01 0.01 | 0.03 0.00", "C6 | 0.01 -1.59 1.93 | 0.01 0.01 -0.01 | 0.03 0.00", "C7 | 1.90 0.31 1.90 | -0.02 0.02 -0.02 | -0.01 0.00", "C8 | 0.10 2.06 -1.72 | 0.00 -0.02 0.02 | 0.01 0.00"]}, "curves_in_HSE06": {"columns": "x | Q in u½Å | the cell's energy in eV above its own minimum, of N_C–S_C(0) | of N_C–S_C(-1). Brackets mark a point that the curve leaves out, as one charge's electrons are changing their state there or before it, and a dash one that wasn't obtained.", "points": ["-3.21 | -2.87 | 2.565 | 4.852", "-2.42 | -2.17 | 1.416 | 3.226", "-1.66 | -1.48 | 0.627 | 1.963", "-0.88 | -0.79 | 0.163 | 0.992", "0.00 | 0.00 | 0.000 | 0.285", "0.25 | 0.22 | 0.011 | 0.161", "0.50 | 0.45 | 0.044 | 0.072", "0.75 | 0.67 | 0.097 | 0.018", "1.00 | 0.89 | 0.169 | 0.000", "1.70 | 1.51 | 0.488 | 0.145", "2.41 | 2.15 | 1.048 | 0.612", "3.11 | 2.78 | 1.909 | 1.417", "3.81 | 3.40 | 3.167 | 2.624"]}, "host_crystal": {"primitive_cell_Å": ["0.0000 1.7799 -1.7799", "-1.7799 -1.7799 0.0000", "0.0000 1.7799 1.7799"], "supercell_matrix": [[-3, 0, 3], [-3, 0, -3], [-3, -6, -3]], "nearest_image_Å": 10.7, "means_over_directions_in_r²SCAN": {"optical_permittivity": 5.78, "static_permittivity": 5.78}, "masses_of_one_band_and_valley_in_HSE06": {"electron": {"density_of_states": 0.48, "harmonic_mean": 0.37}, "hole": {"density_of_states": 0.61, "harmonic_mean": 0.33}}}, "notes_on_the_results": {"notes_with_values_in_HSE06_unless_they_name_another_method": ["This N_C–S_C(0) lies 1.16 eV above the lowest that was found at that charge, and so is metastable. The level between the two charges' lowest states is at 4.08 eV from the valence band's edge.", "N_C–S_C(0) is never the lowest charge (a negative U), by at least 0.12 eV: +1 and -1 are equal at 4.20 eV from the valence band's edge.", "In HSE06, DD-r²SCAN, HISS and r²SCAN the level stops moving along the line before it reaches the valence band. An excited state, which an extended curve may follow, or other motions could still take it there, so this doesn't show that holes are captured slowly."]}, "run_times": ["HSE06 relaxation and search for lower electronic states in our DFT code, 4 runs (216 atoms): 29 to 64 s each on one H100.", "HSE06 in our DFT code: both charges' relaxations, the points of both curves, and the searches for lower electronic states (216 atoms): 286 s on one H100.", "HSE06 relaxation of the perfect supercell, and band edges in the primitive cell, in our DFT code (216 atoms): 11 s on one H200.", "HSE06 electron–phonon couplings with the band edges in our DFT code (216 atoms): 137 s on one H100.", "DD-r²SCAN in our DFT code: both charges' relaxations, the points of both curves, and the searches for lower electronic states (216 atoms): 312 s on one H100.", "DD-r²SCAN relaxation of the perfect supercell, and band edges in the primitive cell, in our DFT code (216 atoms): 16 s on one H200.", "HISS in our DFT code: both charges' relaxations, the points of both curves, and the searches for lower electronic states (216 atoms): 405 s on one H100.", "HISS relaxation of the perfect supercell, and band edges in the primitive cell, in our DFT code (216 atoms): 32 s on one H200.", "r²SCAN in our DFT code: both charges' relaxations, the points of both curves, and the searches for lower electronic states (216 atoms): 1,780 s on 32 vCPUs (AMD EPYC 9755).", "r²SCAN relaxation of the perfect supercell, and band edges in the primitive cell, in our DFT code (216 atoms): 22 s on 32 vCPUs (AMD EPYC)."]}